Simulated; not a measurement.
{"film": "Rh", "face": "Rh(211)", "precursor": "Rh(C2H4)2(acac)", "co_reactants": ["H2O"], "abbreviations": {"Hacac": "acetylacetone (enol), C5H8O2", "acac": "acetylacetonate, C5H7O2"}, "about": "A calculated cycle of thermal atomic layer deposition (ALD), in growth on one face of the film itself, so it says nothing of nucleation on another material. Its values are calculated, and use a measurement only where they say so. The precursor and the process may never have been tried, and volatility wasn't calculated. * marks an adsorbed species, (g) a gas and (s) a solid. Formulas show which atoms are joined, and no multiple bonds.", "caveat": "In rev-vdW-DF2's tests of this slab with Cl, CO and an adatom, a finer k-mesh than the energies' moved an energy of adsorption by up to 0.02 eV (1.3%), a wider cell (where the site was the same) by 0.006 eV (0.4%), and more held layers by 0.03 eV (1.7%), where the percentages are of those energies' mean size. The clean slab has no moment in rev-vdW-DF2, but r²SCAN+rVV10 has a magnetic state that is 2 meV an atom lower, which isn't used.", "series": ["Thermal ALD on Rh(211) with H2O, in which the metal's precursor changes", "Thermal ALD on Rh(211) from Rh(C2H4)2(acac), in which the co-reactant changes", "Thermal ALD from Rh(C2H4)2(acac) and H2O, in which the film or its face changes"], "conditions": "Rh(C2H4)2(acac) at 10 Pa for 2 s, then H2O at 100 Pa for 10 s, each followed by 5 s in vacuum.", "method": {"slab": "The slab was cut from the crystal at rev-vdW-DF2's lattice (a = 3.811 Å), and is 8.4 Å thick, with its lowest 50% of atoms held. It has (111) terraces three atoms wide, between (100) steps.", "dft": "Plane-wave PAW DFT in our DFT code. Each adsorbed fragment and each step was calculated alone on a slab about 11 to 14 Å wide. Learned potentials proposed poses and paths, and rev-vdW-DF2 gave the structures and the adsorbates' harmonic vibrations. r²SCAN+rVV10, optB88-vdW and RPBE are single points on those. optB88-vdW is close kin to rev-vdW-DF2, so their agreement shows little. RPBE has no dispersion, and can leave a molecule unbound on those structures, which acts as a false barrier to its landing, so its kinetics means little for bulky precursors.", "network": "The steps were listed by rule: the loss of each ligand, the scissions of small fragments, chosen transfers of H and of ligands, and the ways to volatile products. A step outside that list may be faster. A metal complex or silane that any of our cycles doses is taken only in the pose in which it lands, even where a step makes it on the face. Some have a form that is lower by 0.2 to about 2 eV, so such a step can be far too slow. A larger ligand breaks down only by the one or two routes that a rough search with the learned potential PET-MAD found easiest, and takes H in one order. That choice matters: for one Ru precursor, adding other cycles' carbon fragments cut the growth 7 to 600 times, and the precursor's own deposition thousands of times.", "rates": "Harmonic transition-state theory, on the adsorbates' own modes less a saddle's lowest, with those under 50 cm⁻¹ raised to that, and ideal gases with their full entropy. There's no tunnelling, and equivalent paths count once. Diffusion and a molecule's landing in its adsorbed state are assumed to have no barrier. An atom joins or leaves a solid, with no barrier, as a bare adatom. On a flat face a lone one usually lies well above the solid, so the last ligand may leave more easily at a real step or island. A metal atom can also do so with one of the face's O, as at a kink, and in a further run with one halogen. Either can give etching, which may or may not be real. Where DFT's layers of a compound film's own elements, or of Al or Zn, gather into islands, atoms also pass straight between those and the solids, which can speed etching as well as growth, though a step's values are a lone adatom's. Other atoms first have to leave theirs.", "simulation": "Our own mean-field rate equations, with 15 sites a nm² and nothing fitted to measurements, ran from the clean face for up to 100 cycles. Residues can go on building up for thousands, so even a growth that isn't marked as still changing may later fall, or stop. By-products never return, one with a metal, Si or B but no C or H leaves no faster than its vapour pressure in that functional allows (where it isn't also a reactant, and the calculated solids and 100 Pa of O2 can make it up; RPBE's is often many powers of ten above the others', and can give false etching), and the face keeps its structure. In a cycle, residues stay on top and block the face, and a solid that their chemical potentials favour is only noted. The precursor was also run by itself, on the steps that all its cycles on this face share, and once more with its metal's carbides, nitrides, oxides and phosphides free to grow and one atomic layer of the film within reach. Any carbon of its own can also become graphite, with no barrier, in a third such run, and in no other. In those three its own O, and its N except on a nitride, are crowded as its other fragments are. No other solid has a surface of its own, so the model can miss the growth of an oxide that ends a real window. The cycles ended sooner only where they repeated exactly, or were very slow to integrate. Any others are marked as still changing if their deposit varied by over 5% plus 0.005 atoms a nm² in the last 30, unless they swing. A swing's mean can depend on the time steps. Bare foreign adatoms that are under 1e-20 a site name no solid, unless the face also holds islands of them, or bare carbon chains.", "crowding": "A fragment's binding weakens as in DFT's layers of it, or of one with the same two or more atoms other than H, and steeply beyond the densest, which a small cell can make too sharp for a large ligand. Any other, and NH3, is raised by the layer's spreading pressure times its van der Waals footprint, and if it's volatile by at most its binding. Any attraction in DFT's layers is left out, unless single atoms gather into islands. A gas with a calculated vapour pressure counts as volatile above 1e-4 Pa, a sharp switch that can itself start or stop the growth. Only this cycle's own layers lend their curves, so another cycle on this face may crowd the same fragment differently. A molecule that may lie on top of the layer takes almost no room, so one that evaporates slowly can pile up past a layer. A metal complex's saddle is raised as its reactants are, and any other by the mean of its two sides. There are no hydrogen bonds between unlike species, so NH3 and H2O are hindered too much. In 5678 of our rev-vdW-DF2 calculations of a fragment or a saddle in a layer of another, made after this rule was chosen, the mean rise was 0.52 eV, and 0.80 eV by this rule, whose mean error was 0.50 eV (77% of the rises' mean size). 40% of those layers were of O, CO, Cl or F, and 75% on pure metals. A full layer can jam, since a step's products need their whole size in it, which can give a false lack of growth. Growth can be very sensitive to those sizes: making one residue 7% smaller cut one cycle's a hundredfold, and giving fragments that differ only in H their own sizes, in place of one, moved some onsets by over 200 K, in several functionals alike. The model also assumes that H crowds only H, that bare metal atoms crowd only each other, that a co-reactant's own O, N, halogen, Si, B, Al or Zn species crowd only each other (but for O beside a halide or oxide precursor), and that all the rest crowd each other. In DFT's layers those groups do crowd each other. The assumption stands in for a real layer's defects and for reactions on top of it, so the groups' amounts can add up to more than a real face holds. One further run has a single group. Where a layer was calculated in two cells, and its lone fragment binds more strongly in the wider one than in the narrower, that gain is left out, as is any smaller repulsion."}, "checks_against_measurements": ["This model missed our pass mark against published processes (70% of each outcome right, and temperatures within 50 K, better than guessing their median and 75% in order). So did an earlier version, whose cases guided its changes. It ran at its own doses, on flat faces, and is fitted to no case, but wasn't built blind to any. Growth counted, self-limited or not, at any temperature that the paper tried, unless one foreign solid stayed favoured. The figures are rev-vdW-DF2's. Its new cases are too few for a pass. Of 6 processes that grew the metal, it grew it in 3, but all of those are just old cases with one more dose. In 6 that grew an oxide or a nitride, it grew no metal, but nothing else either. For 7 precursors, its temperatures of decomposition were a mean 219 K from the published ones (42% of the absolute temperature; +162 K with its sign), or 120 K (23%; +40 K) if their carbon can become graphite, against 85 K for guessing their median. Many of the published ones are only upper bounds, and one is disputed. On the old cases, which are no test of the changes, it grew the metal in 19 of the 24 that did (RPBE in 4, and rev-vdW-DF2 in 2 if every adsorbate crowds every other), and wrongly in 3 of the 11 that didn't. It was off by 78 K (16%; +58 K) in 18 lowest reported temperatures of growth, against 47 K for guessing, and by 267 K (50%; +255 K) in 8 of decomposition, or 126 K (24%; +37 K) with graphite, against 86 K. Temperatures outside 50 to 650 °C count as those ends, and without graphite 9 of the 15 precursors didn't decompose below 650 °C. Most of the processes that grew the metal burn the ligands of Ru, Rh or Ir, and none confirms the model's growth from a chloride, or of a silicide or an aluminide.", "Against the tabulated enthalpies of 26 whole reactions of 12 precursors (halides, carbonyls and RuO₄), for each molecule of precursor, the mean absolute error was 1.57 eV (47% of the mean size) in rev-vdW-DF2, 1.59 (47%) in r²SCAN+rVV10, 1.94 (57%) in optB88-vdW and 1.76 (52%) in RPBE. Every one was too far uphill in every method, so the methods' spread doesn't show this error. VASP repeated three of them in all but RPBE, and was a further 0.05 to 0.36 eV uphill (2% to 13% of the error). In rev-vdW-DF2, 93 differences between them of over 0.3 eV (5.1 on average) were 15% off, and 95% had the right sign. So rev-vdW-DF2 missed our pass mark (0.5 eV and 15%). For 3 that burn two precursors' ligands, the mean absolute error was 5.53 eV (8.9% of the mean size) in rev-vdW-DF2, 4.46 (7.1%) in r²SCAN+rVV10, 5.67 (9.1%) in optB88-vdW and 4.88 (7.8%) in RPBE. So rev-vdW-DF2 missed our pass mark (the same).", "Against 15 barriers of small molecules on Ru, Rh, Ir and NiAl, derived from measurements (three are those of functionals that match molecular beams, one of them RPBE), the mean absolute error was 0.41 eV (46% of the mean size) in rev-vdW-DF2, 0.50 (55%) in r²SCAN+rVV10, 0.35 (39%) in optB88-vdW and 0.16 (18%) in RPBE. On average rev-vdW-DF2 put the 7 from the gas 0.56 eV (77%) too low, the 5 splittings on the surface 0.29 eV (31%) too low and the 3 recombinations 0.28 eV (22%) too high. In rev-vdW-DF2, 29 differences between them of over 0.2 eV (0.87 on average) were 58% off, and 86% had the right sign. So rev-vdW-DF2 missed our pass mark (0.2 eV and 25%, with differences under 50% off and 85% right in sign). RPBE met it. Trends between faces are barely tested. No measured case had a halogen, a precursor or a large ligand, or was on Mo or a silicide.", "Against 9 binding energies of H, O and small molecules on Ru, Rh and Ir, derived from measurements, the mean absolute error was 0.33 eV (29% of the mean size) in rev-vdW-DF2, 0.49 (43%) in r²SCAN+rVV10, 0.33 (29%) in optB88-vdW and 0.29 (25%) in RPBE. In rev-vdW-DF2, all of them were too strong. RPBE's error is mostly that of NH₃ and two alkanes, which it binds too weakly or not at all. In rev-vdW-DF2, 7 differences between them of over 0.2 eV (0.61 on average) were 25% off, and 100% had the right sign. So rev-vdW-DF2 missed our pass mark (0.2 eV and 25%, with differences under 50% off and 85% right in sign). Trends between faces are barely tested. No measured case had a halogen, a precursor or a large ligand, or was on Mo or a compound."], "this_network": {"fragments": 57, "steps": {"with a saddle": 84, "with no saddle on their lowest proposed path": 1, "with an estimated top": 1}, "layers": 12}, "how_steps_are_given": "Each functional's list is the reaction energy and the barrier (electronic, in eV), and log10 of the rate constant per second at 200, 300 and 400 °C. All are for the bare face, and count from reactants that lie apart, so crowding changes them. A rate is the constant times each reactant's coverage, and a landing's is for one site at its dose's pressure. The bonds and the prefactor are rev-vdW-DF2's, and the prefactor goes with the electronic barrier at 300 °C. The lists of fastest steps rank only scissions, chosen transfers and desorption, and not additions or most other reverse steps, which may be faster.", "cycle": {"simulation": "rev-vdW-DF2's at 300 °C", "outcome": "self-limited growth", "its last cycle's balance for each Rh atom, to two figures, without traces but with side reactions, which an endless supply of gas can make huge": "Rh(C2H4)2(acac)(g) + 8.9 H2O(g) → Rh(s) + 1.1 C2H4(g) + 4.1 CO2(g) + 2.8 CO(g) + 14 H2(g)", "route": "One closed route along that cycle's net flows, for one unit of Rh. Others run beside it, so its net reaction needn't be the balance.", "net": {"reaction": "Rh(C2H4)2(acac)(g) + 3 H2O(g) → Rh(s) + 2 C2H4(g) + 5 CO(g) + 13/2 H2(g)", "electronic energy, and free energy at 200, 300 and 400 °C with each gas at 1 bar, in eV": {"rev-vdW-DF2": [8.38, 0.46, -0.85, -2.17], "r²SCAN+rVV10": [9.44, 1.52, 0.21, -1.1], "optB88-vdW": [7.95, 0.03, -1.28, -2.59], "RPBE": [7.17, -0.75, -2.06, -3.37]}, "agreement": "The functionals disagree on the sign at 300 °C, where they differ by up to 2.27 eV, or 206% of its mean size.", "by_other_methods": {"about": "Enthalpy at 298 K, partly from measurement. The gases and the solid's free atoms are in each method, in Gaussians, with rev-vdW-DF2's vibrations. The atoms condense by their elements' measured enthalpies of sublimation (CRC Handbook, 2000), and a compound forms from its elements in rev-vdW-DF2. It has no spin–orbit coupling, whose lowering of a heavy atom would put deposition further downhill. No rate or simulation uses it. Against the tabulated enthalpies of 12 reductions of gaseous halides and oxides by H₂, the mean absolute error was 0.46 eV (20% of the mean size) in ωB97M-V, 0.55 (23%) in ωB97M(2) and 0.35 (15%) in CCSD(T). So ωB97M-V missed our pass mark (0.5 eV and 15%). On the 26 reactions by which the slabs' methods were checked, the mean absolute error was 0.72 eV (21% of the mean size) in ωB97M-V, 0.85 (25%) in ωB97M(2) and 0.32 (9.4%) in CCSD(T). On the 3 that burn ligands, the mean absolute error was 1.68 eV (2.7% of the mean size) in ωB97M-V, 1.68 (2.7%) in ωB97M(2) and 0.32 (2.1%) in CCSD(T) (on the 1 that gave a value). No scored case had Rh or Ir.", "enthalpy_at_25_°C_eV": {"CCSD(T)": 5.42, "ωB97M-V": 5.42, "ωB97M(2)": 5.75}}}, "doses": [{"dose": "Rh(C2H4)2(acac)", "sum": "Rh(C2H4)2(acac)(g) → Rh(s) + 2 C2H4(g) + 2 CO(g) + 7/2 H2(g) + 3 C*", "steps": [{"step": "Rh(C2H4)2(acac)(g) → Rh(C2H4)2(acac)*", "rev-vdW-DF2": [-2.76, 0.0, 3.7, 3.7, 3.6], "r²SCAN+rVV10": [-3.37, 0.0, 3.7, 3.7, 3.6], "optB88-vdW": [-2.76, 0.0, 3.7, 3.7, 3.6], "RPBE": [-0.04, 0.0, -2.3, -2.4, -2.4]}, {"step": "Rh(C2H4)2(acac)* → Rh(C2H4)(acac)* + C2H4*", "note": "Its top is the highest of several saddles.", "rev-vdW-DF2": [-1.49, 10.5, 11.1, 11.5], "r²SCAN+rVV10": [-1.57, 0.37, 10.2, 10.8, 11.3], "optB88-vdW": [-1.4, 0.3, 10.8, 11.4, 11.7], "RPBE": [-1.4, 0.38, 10.0, 10.7, 11.1], "bonds_at_the_saddle": "Rh–C 3.06 Å", "log10_prefactor": 14.0}, {"step": "Rh(C2H4)(acac)* → Rh(C2H4)* + acac*", "rev-vdW-DF2": [-0.33, 0.31, 10.0, 10.5, 10.9], "r²SCAN+rVV10": [-0.29, 0.33, 9.8, 10.4, 10.8], "optB88-vdW": [0.32, 9.9, 10.5, 10.9], "RPBE": [-0.77, 0.16, 11.5, 11.8, 12.1], "bonds_at_the_saddle": "Rh–O 2.97 Å", "log10_prefactor": 13.3}, {"step": "acac* → CH3C(O)CHC(CH2)O* + H*", "rev-vdW-DF2": [-0.22, 0.56, 7.7, 8.5, 9.0], "r²SCAN+rVV10": [-0.31, 0.52, 8.1, 8.8, 9.3], "optB88-vdW": [-0.15, 0.68, 6.4, 7.4, 8.2], "RPBE": [0.04, 0.82, 4.9, 6.2, 7.1], "bonds_at_the_saddle": "C–H 1.45 Å", "log10_prefactor": 13.4}, {"step": "CH3C(O)CHC(CH2)O* → CH2C(O)CHC(CH2)O* + H*", "rev-vdW-DF2": [-0.23, 0.53, 8.3, 9.0, 9.6], "r²SCAN+rVV10": [-0.37, 0.48, 8.8, 9.4, 9.9], "optB88-vdW": [-0.19, 0.59, 7.7, 8.5, 9.2], "RPBE": [0.18, 0.84, 5.0, 6.4, 7.3], "bonds_at_the_saddle": "C–H 1.42 Å", "log10_prefactor": 13.7}, {"step": "CH2C(O)CHC(CH2)O* → CH2C(O)CHC(CH)O* + H*", "rev-vdW-DF2": [-0.08, 0.58, 8.1, 9.0, 9.6], "r²SCAN+rVV10": [-0.18, 0.55, 8.4, 9.3, 9.8], "optB88-vdW": [0.03, 0.69, 6.9, 8.0, 8.8], "RPBE": [0.11, 0.78, 6.0, 7.3, 8.1], "bonds_at_the_saddle": "C–H 1.61 Å", "log10_prefactor": 14.1}, {"step": "CH2C(O)CHC(CH)O* → CH2C(O)CHC(C)O* + H*", "rev-vdW-DF2": [-0.25, 0.59, 8.3, 9.2, 9.8], "r²SCAN+rVV10": [-0.29, 0.62, 8.0, 9.0, 9.6], "optB88-vdW": [-0.18, 0.69, 7.2, 8.3, 9.1], "RPBE": [-0.32, 0.57, 8.6, 9.4, 10.0], "bonds_at_the_saddle": "C–H 1.46 Å", "log10_prefactor": 14.4}, {"step": "CH2C(O)CHC(C)O* → CHC(O)CHC(C)O* + H*", "rev-vdW-DF2": [0.17, 0.86, 5.3, 6.6, 7.6], "r²SCAN+rVV10": [0.09, 0.85, 5.4, 6.7, 7.7], "optB88-vdW": [0.29, 0.99, 4.0, 5.6, 6.7], "RPBE": [0.39, 1.09, 2.9, 4.7, 6.0], "bonds_at_the_saddle": "C–H 1.61 Å", "log10_prefactor": 14.2}, {"step": "CHC(O)CHC(C)O* → CC(O)CHC(C)O* + H*", "rev-vdW-DF2": [-0.59, 0.54, 9.0, 9.8, 10.4], "r²SCAN+rVV10": [-0.66, 0.52, 9.1, 9.9, 10.4], "optB88-vdW": [-0.49, 0.62, 8.1, 9.0, 9.7], "RPBE": [-0.63, 0.51, 9.3, 10.0, 10.6], "bonds_at_the_saddle": "C–H 1.53 Å", "log10_prefactor": 14.5}, {"step": "CC(O)CHC(C)O* → CHC(C)O* + CCO*", "rev-vdW-DF2": [0.15, 1.38, 0.2, 2.7, 4.5], "r²SCAN+rVV10": [0.2, 1.6, -2.2, 0.8, 2.8], "optB88-vdW": [0.11, 1.29, 1.1, 3.5, 5.1], "RPBE": [-0.28, 1.0, 4.3, 6.1, 7.3], "bonds_at_the_saddle": "C–C 1.95 Å", "log10_prefactor": 14.8}, {"step": "CHC(C)O* → CCO* + CH*", "rev-vdW-DF2": [-0.44, 0.91, 4.3, 5.9, 7.1], "r²SCAN+rVV10": [-0.55, 0.96, 3.8, 5.5, 6.7], "optB88-vdW": [-0.31, 1.03, 3.0, 4.9, 6.2], "RPBE": [-0.28, 1.11, 2.2, 4.2, 5.6], "bonds_at_the_saddle": "C–C 1.88 Å", "log10_prefactor": 13.9}, {"step": "Rh(C2H4)* → Rh* + C2H4*", "rev-vdW-DF2": [-0.04, 0.5, 7.5, 8.4, 9.0], "r²SCAN+rVV10": [-0.1, 0.49, 7.6, 8.5, 9.0], "optB88-vdW": [-0.01, 0.52, 7.3, 8.2, 8.8], "RPBE": [0.11, 0.75, 4.9, 6.2, 7.1], "bonds_at_the_saddle": "Rh–C 3.67 Å", "log10_prefactor": 12.8}, {"step": "C2H4* → C2H4(g)", "times": "2", "rev-vdW-DF2": [1.63, 1.63, -0.6, 2.3, 4.4], "r²SCAN+rVV10": [1.88, 1.88, -3.2, 0.2, 2.5], "optB88-vdW": [1.56, 1.56, 0.1, 2.9, 4.8], "RPBE": [0.93, 0.93, 6.9, 8.5, 9.6], "log10_prefactor": 16.6}, {"step": "CCO* → CO* + C*", "times": "2", "rev-vdW-DF2": [-0.96, 0.45, 8.7, 9.5, 10.1], "r²SCAN+rVV10": [-1.08, 0.47, 8.5, 9.4, 10.0], "optB88-vdW": [-0.93, 0.45, 8.7, 9.5, 10.1], "RPBE": [-1.0, 0.44, 8.8, 9.6, 10.2], "bonds_at_the_saddle": "C–C 1.90 Å", "log10_prefactor": 13.5}, {"step": "CO* → CO(g)", "times": "2", "rev-vdW-DF2": [2.17, 2.17, -6.7, -2.8, -0.1], "r²SCAN+rVV10": [2.37, 2.37, -8.8, -4.5, -1.6], "optB88-vdW": [2.11, 2.11, -6.1, -2.3, 0.3], "RPBE": [1.76, 1.76, -2.3, 0.9, 3.0], "log10_prefactor": 16.3}, {"step": "CH* → C* + H*", "rev-vdW-DF2": [-0.16, 0.72, 6.8, 7.9, 8.7], "r²SCAN+rVV10": [-0.24, 0.72, 6.8, 7.9, 8.7], "optB88-vdW": [-0.09, 0.81, 5.8, 7.1, 8.0], "RPBE": [-0.11, 0.77, 6.2, 7.5, 8.3], "bonds_at_the_saddle": "C–H 1.37 Å", "log10_prefactor": 14.2}, {"step": "2 H* → H2*, with no saddle by assumption", "times": "7/2", "note": "Many starts of H2* fell apart as they relaxed on the learned potential PET-MAD, so the simulation lets it split and rejoin with no saddle, beside any path that has one. DFT didn't test that.", "reaction_energy_eV": {"rev-vdW-DF2": 0.54, "r²SCAN+rVV10": 0.6, "optB88-vdW": 0.52, "RPBE": 0.48}}, {"step": "H2* → H2(g)", "times": "7/2", "rev-vdW-DF2": [0.59, 0.59, 8.3, 9.3, 10.0], "r²SCAN+rVV10": [0.75, 0.75, 6.5, 7.8, 8.7], "optB88-vdW": [0.52, 0.52, 9.0, 9.8, 10.4], "RPBE": [0.38, 0.38, 10.5, 11.1, 11.5], "log10_prefactor": 14.4}, {"step": "Rh* → Rh(s)", "reaction_energy_eV": {"rev-vdW-DF2": -0.4, "r²SCAN+rVV10": -0.39, "optB88-vdW": -0.38}}]}, {"dose": "H2O", "sum": "3 H2O(g) + 3 C* → 3 CO(g) + 3 H2(g)", "steps": [{"step": "H2O(g) → H2O*", "times": "3", "rev-vdW-DF2": [-0.65, 0.0, 5.3, 5.2, 5.2], "r²SCAN+rVV10": [-0.8, 0.0, 5.3, 5.2, 5.2], "optB88-vdW": [-0.65, 0.0, 5.3, 5.2, 5.2], "RPBE": [-0.23, 0.0, 5.3, 5.2, 5.2]}, {"step": "CO* → CO(g)", "times": "3", "values": "as above"}, {"step": "H2* → H2(g)", "times": "3", "values": "as above"}, {"step": "H2O* + O* → 2 OH*", "times": "3", "rev-vdW-DF2": [-0.6, 0.07, 11.5, 11.4, 11.3], "r²SCAN+rVV10": [-0.72, 0.03, 11.9, 11.8, 11.6], "optB88-vdW": [-0.62, 0.06, 11.6, 11.5, 11.4], "RPBE": [-0.54, 0.27, 9.4, 9.7, 9.9], "bonds_at_the_saddle": "O–H 1.30 Å, H–O 1.16 Å", "log10_prefactor": 12.0}, {"step": "OH* → H* + O*", "times": "6", "rev-vdW-DF2": [0.11, 0.94, 4.9, 6.4, 7.4], "r²SCAN+rVV10": [0.13, 0.99, 4.3, 5.8, 6.9], "optB88-vdW": [0.13, 1.01, 4.1, 5.7, 6.8], "RPBE": [0.14, 1.09, 3.3, 5.0, 6.2], "bonds_at_the_saddle": "O–H 1.46 Å", "log10_prefactor": 14.6}, {"step": "C* + O* → CO*", "times": "3", "rev-vdW-DF2": [-0.45, 1.25, -0.7, 1.6, 3.3], "r²SCAN+rVV10": [1.33, -1.5, 1.0, 2.7], "optB88-vdW": [-0.59, 1.19, 0.0, 2.2, 3.7], "RPBE": [-0.75, 1.32, -1.4, 1.0, 2.8], "bonds_at_the_saddle": "C–O 2.04 Å", "log10_prefactor": 12.7}, {"step": "2 H* → H2*, with no saddle by assumption", "times": "3", "values": "as above"}]}]}, "competing_reactions": {"fastest_steps_of_each_reactant_and_ligand": {"Rh(C2H4)2(acac)*": [{"step": "Rh(C2H4)2(acac)* → Rh(C2H4)(acac)* + C2H4*", "values": "as above"}, {"step": "Rh(C2H4)2(acac)* → Rh(C2H4)2* + acac*", "rev-vdW-DF2": [-1.41, 0.44, 9.8, 10.7, 11.2], "r²SCAN+rVV10": [-1.46, 0.53, 8.9, 9.9, 10.6], "optB88-vdW": [-1.34, 0.37, 10.5, 11.3, 11.8], "RPBE": [-1.57, 0.17, 12.6, 13.0, 13.1], "bonds_at_the_saddle": "Rh–O 2.71 Å", "log10_prefactor": 14.5}, {"step": "Rh(C2H4)2(acac)* → Rh(CH3C(O)CHC(CH2)O)(C2H4)2* + H*", "rev-vdW-DF2": [-1.35, 9.8, 10.3, 10.6], "r²SCAN+rVV10": [-1.52, 0.31, 10.2, 10.6, 10.8], "optB88-vdW": [-1.19, 0.42, 9.0, 9.6, 10.0], "RPBE": [-0.92, 0.48, 8.4, 9.1, 9.6], "bonds_at_the_saddle": "C–H 1.45 Å", "log10_prefactor": 13.3}, {"step": "Rh(C2H4)2(acac)* → Rh(C2H4)2(acac)(g)", "rev-vdW-DF2": [2.76, 2.76, -10.0, -4.9, -1.3], "r²SCAN+rVV10": [3.37, 3.37, -16.5, -10.2, -5.9], "optB88-vdW": [2.76, 2.76, -10.0, -4.9, -1.3], "RPBE": [0.04, 0.04, 13.0, 13.1, 13.1], "log10_prefactor": 19.4}], "H2O*": [{"step": "H2O* + O* → 2 OH*", "values": "as above"}, {"step": "acac* + H2O* → Hacac* + OH*", "rev-vdW-DF2": [-0.24, 0.26, 9.8, 10.1, 10.3], "r²SCAN+rVV10": [-0.24, 0.31, 9.2, 9.6, 9.9], "optB88-vdW": [-0.21, 0.23, 10.0, 10.3, 10.5], "RPBE": [-0.18, 0.22, 10.2, 10.4, 10.6], "bonds_at_the_saddle": "O–H 1.29 Å, O–H 1.15 Å", "log10_prefactor": 12.3}, {"step": "H2O* → H2O(g)", "rev-vdW-DF2": [0.65, 0.65, 8.3, 9.4, 10.0], "r²SCAN+rVV10": [0.8, 0.8, 6.8, 8.1, 8.9], "optB88-vdW": [0.65, 0.65, 8.3, 9.3, 10.0], "RPBE": [0.23, 0.23, 12.8, 13.0, 13.1], "log10_prefactor": 15.1}], "C2H4*": [{"step": "C2H4* → CH2CH* + H*", "rev-vdW-DF2": [0.0, 0.44, 9.3, 9.9, 10.3], "r²SCAN+rVV10": [-0.04, 0.44, 9.2, 9.8, 10.3], "optB88-vdW": [0.01, 0.47, 8.9, 9.6, 10.1], "RPBE": [0.04, 0.48, 8.8, 9.5, 10.0], "bonds_at_the_saddle": "C–H 1.66 Å", "log10_prefactor": 13.7}, {"step": "C2H4* → 2 CH2*", "rev-vdW-DF2": [0.31, 1.12, 1.7, 3.7, 5.1], "r²SCAN+rVV10": [0.3, 1.17, 1.1, 3.2, 4.7], "optB88-vdW": [0.29, 1.12, 1.6, 3.6, 5.1], "RPBE": [0.28, 1.11, 1.8, 3.8, 5.2], "bonds_at_the_saddle": "C–C 1.97 Å", "log10_prefactor": 13.5}, {"step": "C2H4* → C2H4(g)", "values": "as above"}], "acac*": [{"step": "acac* + H2O* → Hacac* + OH*", "values": "as above"}, {"step": "acac* → CH3C(O)CHC(CH2)O* + H*", "values": "as above"}]}, "the_precursor_alone": {"about": "One dose and purge of the precursor on the clean face at 400 °C, in rev-vdW-DF2's simulation.", "gases_given_off_less_taken_up_per_nm2": {"H2(g)": 12, "CO(g)": 4.5, "C2H4(g)": 2.4, "Rh(C2H4)2(acac)(g)": -2.2}, "left_on_each_nm2": {"C*": 3.6, "C2*": 3.6}, "one_of_its_routes": "Rh(C2H4)2(acac)(g) → Rh(s) + 2 C2H4(g) + 2 CO(g) + 7/2 H2(g) + 3 C*", "steps": [{"step": "Rh(C2H4)2(acac)(g) → Rh(C2H4)2(acac)*", "values": "as above"}, {"step": "Rh(C2H4)2(acac)* → Rh(C2H4)(acac)* + C2H4*", "values": "as above"}, {"step": "Rh(C2H4)(acac)* → Rh(C2H4)* + acac*", "values": "as above"}, {"step": "acac* → CH3C(O)CHC(CH2)O* + H*", "values": "as above"}, {"step": "CH3C(O)CHC(CH2)O* → CH2C(O)CHC(CH2)O* + H*", "values": "as above"}, {"step": "CH2C(O)CHC(CH2)O* → CH2C(O)CHC(CH)O* + H*", "values": "as above"}, {"step": "CH2C(O)CHC(CH)O* → CH2C(O)CHC(C)O* + H*", "values": "as above"}, {"step": "CH2C(O)CHC(C)O* → CHC(O)CHC(C)O* + H*", "values": "as above"}, {"step": "CHC(O)CHC(C)O* → CC(O)CHC(C)O* + H*", "values": "as above"}, {"step": "CC(O)CHC(C)O* → CHC(C)O* + CCO*", "values": "as above"}, {"step": "CHC(C)O* → CCO* + CH*", "values": "as above"}, {"step": "Rh(C2H4)* → Rh* + C2H4*", "values": "as above"}, {"step": "C2H4* → C2H4(g)", "times": "2", "values": "as above"}, {"step": "CCO* → CO* + C*", "times": "2", "values": "as above"}, {"step": "CO* → CO(g)", "times": "2", "values": "as above"}, {"step": "CH* → C* + H*", "values": "as above"}, {"step": "2 H* → H2*, with no saddle by assumption", "times": "7/2", "values": "as above"}, {"step": "H2* → H2(g)", "times": "7/2", "values": "as above"}, {"step": "Rh* → Rh(s)", "values": "as above"}]}, "by_thermodynamics": {"about": "Each reactant's most favourable overall reaction by itself or with the film, whatever its rate, among the calculated solids and this network's gases, by rev-vdW-DF2's free energy at 300 °C.", "Rh(C2H4)2(acac)": {"reaction": "Rh(C2H4)2(acac)(g) → Rh(s) + 17/4 C(s) + CO2(g) + 15/4 CH4(g)", "electronic energy, and free energy at 200, 300 and 400 °C with each gas at 1 bar, in eV": {"rev-vdW-DF2": [-3.92, -6.36, -6.82, -7.26], "r²SCAN+rVV10": [-3.89, -6.33, -6.79, -7.23], "optB88-vdW": [-3.87, -6.32, -6.78, -7.22], "RPBE": [-3.81, -6.25, -6.71, -7.15]}, "agreement": "The functionals agree on the sign at 300 °C, where they differ by up to 0.11 eV, or 2% of its mean size."}, "H2O": "none"}, "decomposition_in_the_gas": {"method": "Single points in Gaussian bases in our DFT code, on PBE0-D3(BJ) structures, for the single steps that a search with the learned potential OrbMol-v2 found likeliest. Saddles have transition-state theory's rates, and bonds that break without one a ceiling, from rejoining at every collision. The rates are for 10 Pa of the vapour in 100 Pa of N2, and are forward ones alone, so less is lost where the products rejoin. Surfaces, chains and routes of several steps aren't counted, and can be far faster. Against 5 measured rates of silanes' and aluminium alkyls' eliminations at high pressure, the rates were off by a mean factor of 18.1 in ωB97M-V, 19.8 in PBE0-D3(BJ) and 86.0 in r²SCAN-D4. As free-energy barriers, in ωB97M-V, 8 differences between them of over 0.2 eV (0.68 on average) were 29% off, and 100% had the right sign. So ωB97M-V missed our pass mark (tenfold, with differences under 50% off and 85% right in sign). No transition metal's rate was checked, nor the slowing at low pressure. These rates aren't in the simulation.", "Rh(C2H4)2(acac)": {"fastest_at_400_°C": "Rh(C2H4)2(acac) → Rh(C2H4)(acac) + C2H4", "log10 of a ceiling on the calculated channels' forward rate per second at 200, 300 and 400 °C": {"ωB97M-V": [1.4, 4.4, 6.1], "PBE0-D3(BJ)": [0.0, 3.3, 5.5], "r²SCAN-D4": [-1.6, 2.0, 4.5], "ωB97M(2)": [-1.4, 2.2, 4.6], "CCSD(T)": [-1.0, 2.5, 4.9]}}, "H2O": {"fastest_at_400_°C": "H2O → OH + H", "log10 of a ceiling on the calculated channels' forward rate per second at 200, 300 and 400 °C": {"ωB97M-V": [-45.4, -36.0, -29.4], "PBE0-D3(BJ)": [-44.1, -35.0, -28.5], "r²SCAN-D4": [-44.1, -34.9, -28.5], "ωB97M(2)": [-45.7, -36.3, -29.6], "CCSD(T)": [-45.7, -36.3, -29.6]}}}}, "simulated_growth": {"about": "Simulated every 25 °C. Growth is the metal's atoms a nm² in the last cycle, and counts from 0.15. It's unlimited, as in chemical vapour deposition, if it's over 30 or if a dose of the precursor by itself still deposits over a quarter as much after 200 to 1,900 s of it, on the shared steps, which lack any traps or routes that this cycle's add. That deposit may then still be changing, by tenfold or more. What one reactant deposits otherwise is named at about that share, and etching is a net loss of the metal. Such rates assume an endless supply of gas. Self-limited growth needn't be saturated, since the cycle may clear the residues that stop a reactant by itself. A window is where growth is self-limited, the metal's share of the deposit is within 9 at.% of the film's, the precursor doesn't go on depositing with its residues, and no foreign solid is named. One is named only if it's favoured at the end of every dose (in unlimited growth, of the precursor's), among the elements and the incomplete set of compounds, nearly all binary, that were calculated. The face also has to hold over one atom a nm² of each of its foreign elements, even if only in whole ligands, so a solid may be favoured within a window too. Of several, the one that gains most for each of its atoms is named, though another may be more stable. All four functionals put every checked deposition from a halide, a carbonyl or RuO4 too far uphill, by about half of its enthalpy's mean size, so a lack of growth, or etching, may be false even where they agree.", "doubt": "In the model all sites are alike, and each fragment and top has the best place that was found, so on this face every site can act as the step's edge, and the terraces have no paths of their own. The precursor's carbon has no sink in the model's main runs, so any that stays shuts the face, and limits the growth by assumption. A lack of deposition by the precursor alone, or a window's upper end, is therefore no sign that it's stable. In the other limit, if its carbon can also become graphite with no barrier, which may be too easy, the precursor alone first goes on depositing at 150 °C in rev-vdW-DF2. Only bare C atoms and chains become graphite, so any other fragments can jam the face, and delay that by over 100 K. Near or below the simulated amounts of C*, DFT's layers rebuild the face or react, so their saturation is unsure, and a real face may go on reacting. Whether rev-vdW-DF2 has a window rests on which adsorbates are assumed to crowd each other.", "rev-vdW-DF2": {"outcomes": {"50 to 125 °C": "no growth of Rh, with solid C favoured", "150 to 175 °C": "self-limited growth, with solid C favoured", "200 to 650 °C": "self-limited growth"}, "°C": [100, 150, 200, 250, 300, 350, 400], "Rh in a cycle": [0.082, 0.76, 1.6, 2.3, 2.3, 2.5, 2.7], "Rh from the precursor alone, with no sink for its carbon": [0, 0, 0, 0, 0, 0, 0], "Rh from the precursor alone, if its residues can form solids, and its carbon graphite, with no barrier": [0.02, 0.49, 5.5, 60, 500, 3200, 15000], "still_changing_in_the_last_cycle": "100 °C", "earlier_cycles_that_did_grow_where_the_last_doesn't,_if_ten_or_more": {"100 °C": 55, "125 °C": 41}, "C left in broken ligands by its first dose": [13, 12, 10, 10, 10, 11, 11], "at_125_°C_where_the_cycles_give_no_growth": {"left_on_each_nm2": {"O*": 3.7, "C2*": 3.4, "CHC*": 1.9, "CO*": 0.061}, "most_limiting_step": "C2* + O* → CCO*, in the dose and purge of H2O. Its barrier on the bare face is 1.77 eV. Made ten times faster both ways, it raises the growth a few cycles later from 0.14 to 0.3, the most of 29 tried that pile up no residue. Over the last 20 of 200 more cycles the mean growth is 0.35 with that haste, and 0.14 without."}}, "r²SCAN+rVV10": {"outcomes": {"50 to 150 °C": "no growth of Rh, with solid C favoured", "175 °C": "self-limited growth, with solid C favoured", "200 to 650 °C": "self-limited growth"}, "°C": [100, 150, 200, 250, 300, 350, 400], "Rh in a cycle": [0.017, 0.08, 0.98, 1.7, 2.2, 2.4, 2.7], "Rh from the precursor alone, with no sink for its carbon": [0, 0, 0, 0, 0, 0, 0], "Rh from the precursor alone, if its residues can form solids, and its carbon graphite, with no barrier": [0.0057, 0.1, 1.7, 19, 160, 1000, 5000], "still_changing_in_the_last_cycle": "125 °C", "earlier_cycles_that_did_grow_where_the_last_doesn't,_if_ten_or_more": {"125 °C": 36, "150 °C": 24}, "C left in broken ligands by its first dose": [14, 14, 11, 10, 11, 11, 11], "at_150_°C_where_the_cycles_give_no_growth": {"left_on_each_nm2": {"CHC*": 4.1, "O*": 3.1, "C2*": 1.3, "H*": 0.35}, "most_limiting_step": "C2* + O* → CCO*, in the dose and purge of H2O. Its barrier on the bare face is 1.87 eV. Made ten times faster both ways, it raises the growth a few cycles later from 0.08 to 0.18, the most of 25 tried that pile up no residue. Over the last 20 of 200 more cycles the mean growth is 0.22 with that haste, and 0.08 without."}}, "optB88-vdW": {"outcomes": {"50 to 100 °C": "no growth of Rh, with solid C favoured", "125 to 150 °C": "self-limited growth, with solid C favoured", "175 to 650 °C": "self-limited growth"}, "°C": [100, 150, 200, 250, 300, 350, 400], "Rh in a cycle": [0.044, 1.1, 2.1, 2.6, 2.9, 3.1, 3.4], "Rh from the precursor alone, with no sink for its carbon": [0, 0, 0, 0, 0, 0, 0], "Rh from the precursor alone, if its residues can form solids, and its carbon graphite, with no barrier": [0.019, 1.2, 11, 140, 1200, 7000, 31000], "C left in broken ligands by its first dose": [13, 13, 11, 11, 11, 11, 11], "at_100_°C_where_the_cycles_give_no_growth": {"left_on_each_nm2": {"O*": 5.2, "CHC(C)O*": 4.2, "CHC*": 0.94, "C2*": 0.53}, "most_limiting_step": "CHC(C)O* → CCO* + CH*, in the dose and purge of H2O. Its barrier on the bare face is 1.03 eV. Made ten times faster both ways, it raises the growth a few cycles later from 0.044 to 0.23, the most of 23 tried that pile up no residue. Over the last 20 of 200 more cycles the mean growth is 0.17 with that haste, and 0.053 without."}}, "RPBE": {"outcomes": {"50 to 125 °C": "no growth of Rh, with solid C favoured", "150 to 650 °C": "no growth of Rh"}, "°C": [100, 150, 200, 250, 300, 350, 400], "Rh in a cycle": [0.0068, 0.0099, 0.017, 0.048, 0.058, 0.064, 0.067], "Rh from the precursor alone, with no sink for its carbon": [0.0068, 0.0099, 0.013, 0.018, 0, 0, 0], "Rh from the precursor alone, if its residues can form solids, and its carbon graphite, with no barrier": [0.0068, 0.0099, 0.013, 0.018, 0.021, 0.025, 0.028], "C left in broken ligands by its first dose": [0.27, 0.32, 0.37, 0.35, 0.36, 0.35], "at_400_°C_where_the_cycles_give_no_growth": {"left_on_each_nm2": {"O*": 5.0, "Rh*": 0.079}, "most_limiting_step": "Rh(C2H4)2(acac)* → Rh(C2H4)2* + acac*, in the dose and purge of Rh(C2H4)2(acac). Its barrier on the bare face is 0.17 eV. Made ten times faster both ways, it raises the growth a few cycles later from 0.067 to 0.12, the most of 31 tried that pile up no residue. Over the last 20 of 200 more cycles the mean growth is 0.12 with that haste, and 0.067 without."}}, "rev-vdW-DF2, if every adsorbate crowds every other": {"50 to 375 °C": "no growth of Rh, with solid C favoured", "400 °C": "self-limited growth, with solid C favoured", "425 to 650 °C": "self-limited growth"}}, "one_simulated_cycle": {"about": "Cycle 3 of rev-vdW-DF2's simulation at 300 °C, on each nm². Only the largest amounts are given.", "doses": [{"dose": "Rh(C2H4)2(acac)", "gases_given_off_less_taken_up": {"H2(g)": 7.0, "CO(g)": 5.6, "H2O(g)": 5.5, "C2H4(g)": 2.5, "Rh(C2H4)2(acac)(g)": -2.3, "CO2(g)": 0.0098}, "left_after_its_purge": {"C*": 5.2, "C2*": 2.6}}, {"dose": "H2O", "gases_given_off_less_taken_up": {"H2(g)": 26, "H2O(g)": -26, "CO2(g)": 9.6, "CO(g)": 0.89}, "left_after_its_purge": {"O*": 6.4}}]}, "simulated_window_up_to_400_°C": {"rev-vdW-DF2": "200 to 400 °C", "r²SCAN+rVV10": "200 to 400 °C", "optB88-vdW": "175 to 400 °C", "RPBE": "none", "agreement": "The functionals disagree on whether there is one.", "rev-vdW-DF2, if every adsorbate crowds every other": "none", "what the precursor's own deposition leaves of each window if its carbon can also become graphite with no barrier": {"rev-vdW-DF2": "none", "r²SCAN+rVV10": "none", "optB88-vdW": "none"}, "caveat": "Within rev-vdW-DF2's window, a long dose of the precursor by itself favours solid C. It might go on decomposing on that solid, which the model can't show, so a real window may end far lower.", "solids_within_a_cycle": "At 300 °C rev-vdW-DF2 favours solid C after Rh(C2H4)2(acac), by 0.88 eV an atom. The model keeps such atoms on top, for another dose to remove, so a real film may be less pure, or that solid.", "self-limited growth, without the window's other conditions": {"rev-vdW-DF2": "150 to 400 °C", "r²SCAN+rVV10": "175 to 400 °C", "optB88-vdW": "125 to 400 °C", "RPBE": "none"}}}